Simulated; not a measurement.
{"formula": "RbCeTeS", "space_group": "R3m", "property": "effective masses", "method": {"name": "r²SCAN+rVV10 without spin–orbit coupling or phonons, as the bare bands' conductivity masses, averaged over each edge's carriers at 300 K", "program": "The DFT code and BoltzTraP2 26.3.1"}, "notes": ["A carrier's mass is the harmonic mean over directions.", "The distance to the next band is the least at one k-point, among the states within 0.1 eV of the edge.", "The masses are averaged over magnetic domains.", "Spin–orbit coupling on its heavy atoms can change the masses markedly.", "The moments are held in their order, which a real crystal may have lost at 300 K. Another order, even of nearly the same energy, can halve or double a heavy mass.", "Values are capped at 50 mₑ. A heavier mass is only rough, and the interpolation's noise can make it far too light.", "The remaining notes are on the crystal's structure and ground state.", "r²SCAN leaves the 4f electron of trivalent Ce at the Fermi level, which can make an insulator a metal. A partly filled 4f shell has several states in r²SCAN, and a calculation can end in one that is up to 0.1 eV per atom above the lowest.", "r²SCAN+rVV10 can choose the wrong magnetic order, or give one to a crystal that really has none."], "caution": "Some of these results are doubtful; see the notes after them.", "structure": {"cell": {"a": 4.436, "c": 24.146}, "sites": [["Rb", "3a", 0, 0, 0], ["Ce", "3a", 0, 0, 0.4847], ["Te", "3a", 0, 0, 0.2298], ["S", "3a", 0, 0, 0.7609]], "relaxed_in": "r²SCAN+rVV10", "starting_structure": "a calculated one from the Open Quantum Materials Database"}, "values": {"electron_mass_mₑ": 22, "electron_masses_by_direction_mₑ": {"in the ab plane": 16, "along c": "over 50"}, "electron_density_of_states_mass_mₑ": 20, "effective_density_of_conduction_states_at_300_K_per_cm3": 2.3e+21, "distance_to_the_next_conduction_band_of_its_spin_eV": 0.0, "hole_mass_mₑ": "over 50", "hole_masses_by_direction_mₑ": {"in the ab plane": "over 50", "along c": "over 50"}, "hole_density_of_states_mass_mₑ": 26, "effective_density_of_valence_states_at_300_K_per_cm3": 3.4e+21, "distance_to_the_next_valence_band_of_its_spin_eV": 0.93}, "ground_state": {"method": "r²SCAN+rVV10", "program": "dft", "energy_above_hull_meV_per_atom": 28, "magnetic_order": "antiferromagnetic", "kind_of_order_is_decided_in_this_method": false}, "notes_on_the_results": {"notes": ["Electrons: 15.5 mₑ in the ab plane and 130 along c, with a harmonic mean of 22.0. Their density-of-states mass, with all bands and valleys, is 20.4 mₑ. At the edge's own wavevector, the next band of its spin lies 0.03 eV higher. Among the states within 0.1 eV of the edge, that vertical distance falls to zero.", "Holes: 73 mₑ in the ab plane and 2500 along c, with a harmonic mean of 110. Their density-of-states mass, with all bands and valleys, is 26.4 mₑ. At the edge's own wavevector, the next band of its spin lies 1.76 eV lower. Among the states within 0.1 eV of the edge, that vertical distance falls to about 0.93 eV.", "HSE06 puts a band edge in another valley, so the masses may differ from these.", "The gap of these bands, 0.98 eV, is well under HSE06's, 2.36, so their edges may be other states than the real ones, or have other shapes.", "The conduction band may be cerium's 4f, which r²SCAN misplaces.", "The magnetic cell is twice as large as the crystal's primitive cell. That folds the bands, so the next band can be the same one, brought from another wavevector.", "The remaining notes are on the crystal's structure and ground state.", "The magnetic order is undecided, since the lowest states are too close to rank with confidence.", "The gap depends on the order: in r²SCAN+rVV10 and on the same k-points, another state, with a net moment of 1.0 μB per formula unit, has a gap that is 0.06 eV narrower.", "Beside the open 4f shell of trivalent Ce, the gap in r²SCAN+rVV10 usually opens at the 4f levels, and one of this size was typically a third of HSE06's in our tests."], "on_the_method": {"known_error": "We have no test on magnets or on bands as narrow as its electrons' and holes', whose masses depend strongly on the functional, and whose real carriers often hop as small polarons."}}, "run_times": {"this_property": ["r²SCAN+rVV10 single point with band energies, 6 runs (8 atoms, 196 k-points, spin-polarised): from 38 s (bands at 2 k-points) to 2.7 min (bands at 320 k-points) on 16 vCPUs, summing to 7.8 min.", "BoltzTraP2, band interpolation and Boltzmann transport (8 atoms, 12 bands, 474 irreducible k-points): 7 s on 4 vCPUs (Intel Xeon).", "Together these used 2.1 vCPU-hours."]}}